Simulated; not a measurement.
{"formula": "BaRhGa", "space_group": "P4/nmm", "property": "plasma frequency and Fermi velocity", "method": {"name": "r²SCAN+rVV10", "program": "The DFT code and BoltzTraP2 26.3.1", "known_error": "In our tests on 28 metals, its plasma frequencies missed the measured ones by 13% in the median and were mostly too high, most of all in the magnets Fe and FeSn, at 1.7 and 2.6 times the measured."}, "notes": ["BoltzTraP2 interpolated the bands from 792 irreducible k-points. The sums over the Fermi surface are at 300 K, without spin–orbit coupling. The plasma frequency is Drude's, unscreened. All electrons are taken to have one mean free path λ, which isn't calculated. Correlations that make electrons heavier are left out."], "caution": "Some of these results are doubtful; see the notes after them.", "values": {"plasma_frequency_eV": 1.0, "rms_fermi_velocity_1e5_m_per_s": 2.46, "resistivity_times_mean_free_path_1e-16_ohm_m2": 130, "lowest_plasma_frequency_eV": 0.81, "highest_plasma_frequency_eV": 1.09, "resistivity_times_mean_free_path_along_best_axis_1e-16_ohm_m2": 113, "resistivity_times_mean_free_path_along_worst_axis_1e-16_ohm_m2": 182}, "structure": {"origin_choice": 2, "cell": {"a": 4.444, "c": 8.001}, "sites": [["Ba", "2c", 0.25, 0.25, 0.3025], ["Rh", "2a", 0.75, 0.25, 0], ["Ga", "2c", 0.25, 0.25, 0.854]], "relaxed_in": "r²SCAN+rVV10", "starting_structure": "a calculated one from the Open Quantum Materials Database"}, "ground_state": {"method": "r²SCAN+rVV10", "program": "dft", "energy_above_hull_meV_per_atom": 0, "magnetic_order": "none"}, "notes_on_the_results": {"notes": ["The plasma frequency is 1.09 eV in the ab plane and 0.81 along c, with a root mean square of 1.00. On their own k-mesh, these sums have 0.17 states per eV and atom at the Fermi level.", "The resistivity times λ is 113 × 10⁻¹⁶ Ω m² in the ab plane and 182 along c, with a harmonic mean of 130.", "In this method it has few carriers, whose number rests on a slight overlap of the bands, so these figures are only rough.", "The remaining notes are on the crystal's structure and ground state.", "The ground state's bands, in r²SCAN+rVV10, touch or overlap only slightly, and that functional can close a real gap."]}, "run_times": {"this_property": ["r²SCAN+rVV10 single point with band energies (6 atoms, 294 k-points, bands at 60 k-points): 12 s on 4 vCPUs (AMD EPYC).", "r²SCAN+rVV10 single point with band energies, 6 runs (6 atoms, 294 k-points): from 6 s (bands at 135 k-points) to 12 s (bands at 792 k-points) on 16 vCPUs (AMD EPYC), summing to 51 s.", "BoltzTraP2, band interpolation and Boltzmann transport, 4 runs (6 atoms, 5 bands): from 3 s (135 irreducible k-points) to 6 s (792 irreducible k-points) on 4 vCPUs (Intel Xeon), summing to 16 s.", "Together these used 15 vCPU-minutes."]}}